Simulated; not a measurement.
{"formula": "BaSn2O3", "space_group": "C2/c", "property": "point defect", "of": {"defect": "interstitial O"}, "method": {"name": "r²SCAN supercell at one k-point, searched from several starting structures in PBEsol, corrected for its size, and set against HSE06's band edges", "program": "VASP 6.6.1, with our DFT code for the band edges and the permittivity, and pydefect 0.10.1 for the correction"}, "notes": ["Charges from 0 to −2 were calculated, in a supercell of 48 atoms whose images lie 10.2 Å apart. There, at one mean-value k-point, away from Γ, VASP relaxed nine defect structures with PBEsol, and then, with r²SCAN, the best at each charge that the defect held. A relaxation stops, often at its first step in the second functional, once it is predicted to gain under 4 meV more in the first or 8 meV in the second, and that gain is counted. One that runs out of steps may have up to 50 meV left. The size correction (after Kumagai and Oba) uses a static permittivity of 11 to 32 by axis.", "Each charge's spin was chosen at a k-point that splits degenerate levels, and in PBEsol unless another came close there, so a higher one may be the true one. Only its likeliest places were calculated, so a lower one may have been missed. Only the nearest neighbours are listed, so longer bonds may be left out.", "The remaining notes are on the crystal's structure and ground state.", "The gap in r²SCAN is typically 20 to 30% too narrow, by our tests."], "caution": "Some of these results are doubtful; see the notes after them.", "values": {"host_band_gap_eV": 1.73, "stable_charges": [0, -2], "further_charges_may_be_stable": true, "transition_levels": [{"charges": "0/-2", "above_valence_band_eV": 1.24, "below_conduction_band_eV": 0.49}], "formation_energy_with_fermi_level_at_valence_band_top_eV": {"0": 0.99, "-1": 2.48, "-2": 3.46}, "formation_energy_with_fermi_level_in_mid_gap_eV": 0.99, "growth_for_these_energies": {"favours_the_defect": "most", "chemical_potentials_from_elements_at_0_K_eV": {"O": -2.8}, "in_equilibrium_with": ["the phases into which the crystal would decompose, in its place", "elemental Sn", "solid SnO₂ from the Materials Project"]}, "opposite_growth": {"chemical_potentials_from_elements_at_0_K_eV": {"O": -3.16}, "in_equilibrium_with": ["the phases into which the crystal would decompose, in its place", "elemental Sn", "solid BaSnO₃ from the Materials Project", "solid Ba₄Sn₃O₁₀ (structure by analogy)"], "adds_to_formation_energy_eV": 0.36}, "capture_of_a_carrier": {"charge_before": -2, "captures": "hole", "zero_phonon_line_eV": 0.98, "relaxation_energy_eV": 0.52, "mean_phonon_energy_meV": 22, "huang_rhys_factor": 23.7, "classical_barrier_to_nonradiative_capture_eV": 0.1, "emission_peak_if_radiative_eV": 0.46, "emission_width_at_300_K_eV": 0.4}}, "structure": {"cell": {"a": 5.69, "b": 10.822, "c": 8.15, "beta": 90.79}, "sites": [["Ba", "4e", 0, 0.0126, 0.25], ["Sn", "8f", 0.0063, 0.3238, 0.5065], ["O", "4e", 0, 0.6283, 0.25], ["O", "8f", 0.1341, 0.1419, 0.5191]], "relaxed_in": "r²SCAN", "starting_structure": "a calculated one from the Open Quantum Materials Database"}, "ground_state": {"method": "r²SCAN", "program": "our DFT code", "energy_above_hull_meV_per_atom": 83, "magnetic_order": "none"}, "notes_on_the_results": {"notes": ["Aligned by the mean electrostatic potential, HSE06's valence-band top lies 0.21 eV below r²SCAN's, and its conduction-band bottom 0.16 eV above r²SCAN's, whose gap is 1.36 eV with the supercell's settings. These values leave out spin–orbit coupling, which hardly changes the ground state's gap. Unless it is said below, a deep level stays put while those edges move, so its depth changes by that edge's shift.", "The level (0/−2) takes more than one electron at once (negative U), and there the charge −1 lies 0.25 eV higher.", "At a charge of −2, it has 2 Sn at 2.09 to 2.17 Å and 1 Ba at 2.77 Å. At a charge of 0, it has 2 Sn at 1.93 to 2.47 Å and 1 Ba at 2.74 Å.", "These energies put the crystal 83 meV per atom above its competing phases of other formulas, so it is taken as level with them, which narrows the chemical potentials' range or fixes them. From its element at 0 K, whatever else that would form, it costs 2.80 eV less.", "At a charge of −2 the defect can capture a hole from the valence-band top, which frees 0.98 eV. The atoms then move, by 5.3 amu^½ Å in mass-weighted distance, and give 0.52 eV to phonons, so the emission peaks at 0.46 eV. Of that relaxation, 0.18 eV is the correction for the cell's size, mostly for the ions' polarisation beyond it. The motion and its forces are only those within the cell. By the forces that set off that motion, the phonons' mean energy is 22 meV, and so the Huang–Rhys factor is 24. That makes the band 0.25 eV wide at half its height in the cold, and 0.40 eV at 300 K. The two states' parabolas cross 0.10 eV up, which is the classical barrier to capture without light. Any error in HSE06's gap passes into these energies. This capture is at the level (−1/−2), 0.98 eV above the valence-band top and 0.74 eV below the conduction-band bottom. That isn't among the levels above, since the state at a charge of −1 misses being stable by 0.25 eV where it comes nearest. In that state, with one unpaired electron and 49% of the atoms' spin on one O and two Sn, it has 2 Sn at 2.14 to 2.17 Å and 2 Ba at 2.92 to 3.09 Å. Stiff modes rule the phonons' mean energy, so the Huang–Rhys factor is a lower bound. In our tests in GaN, this method's emission peaks were 0.15 to 0.9 eV too low.", "No run was made at a positive charge, since the search stops where PBEsol shows no level of the defect's own for more holes, so such a state isn't ruled out.", "O₂ is taken as no richer than at 1000 K and 1 bar, and all else is at 0 K. No growth is in equilibrium with so unstable a crystal. Its own atoms' chemical potentials are on average 0.08 eV higher than those that are used, and one element's may be many times that, which would shift the formation energies, but not the levels.", "The remaining notes are on the crystal's structure and ground state.", "The crystal's relaxation began in space group P-1 with 12 atoms in the primitive cell, and ended within 0.03 Å of the higher symmetry of space group C2/c."], "on_the_method": {"known_error": "This sort of defect wasn't checked systematically, but donors' levels deeper than 0.1 eV were 0.4 eV from measured ones on average, and anion vacancies' 0.6 eV; formation energies were 0.5 eV off for Schottky and Frenkel pairs, nearly all in halides, and a like calculation of neutral oxygen vacancies was 0.8 eV off."}}, "run_times": {"this_property": ["Our DFT code, r²SCAN single point (12 atoms, 48 k-points): 12 s on 4 vCPUs (AMD EPYC).", "Our DFT code, r²SCAN single point (12 atoms, 168 k-points): 12 s on 16 vCPUs (AMD EPYC).", "Our DFT code, HSE06 single point with band energies (12 atoms, 75 k-points, bands at 6 k-points): 6.8 min on 16 vCPUs (AMD EPYC).", "Our DFT code, r²SCAN single point with band energies (12 atoms, 80 k-points, bands at 4 k-points): 19 s on 4 vCPUs (AMD EPYC).", "Our DFT code, r²SCAN DFPT Γ-point phonons, permittivity and Born charges with their ground state (12 atoms, 75 k-points, further k-points of its own for the field's response): 69 s on 16 vCPUs (AMD EPYC).", "Our DFT code, r²SCAN DFPT Γ-point phonons with their ground state (12 atoms, 252 k-points): 1.8 min on 16 vCPUs (AMD EPYC).", "pydefect, finite-size charge corrections, 8 runs: 2 to 3 s each on 4 vCPUs (AMD EPYC), summing to 17 s.", "Its runs, timed or not, include those on the perfect crystal, and any on an element, but not those behind its hull of competing phases."]}}